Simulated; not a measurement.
{"formula": "Fr2KPuBr6", "space_group": "Fm-3m", "property": "Bader charges", "method": {"name": "r²SCAN+U (U = 1 eV on Pu), with Bader's analysis of the density", "program": "our DFT code", "known_error": "In our tests on over 100 crystals, our DFT code's and VASP's mean charges of an element differed by 0.01 e in the median, and by about 0.3 e at most, in perchlorates, where our DFT code's match a calculation with all the electrons."}, "notes": ["A Bader charge is not an oxidation state: in a salt it's usually smaller, and in an alloy it also counts how the atoms share the space.", "Our own script averages the atoms' charges, and gives any maximum of the density on a bond between two like atoms of a non-metal or metalloid to those atoms.", "The values leave out spin–orbit coupling.", "The remaining notes are on the crystal's structure and ground state.", "Nearly all the compounds of Fr from which the hull is built are copies of like elements' compounds, so a missing competing phase is likelier than usual.", "With spin–orbit coupling a gap in r²SCAN+U is usually too narrow, so it needn't be nearer the real one than the gap without.", "r²SCAN+U can choose the wrong magnetic order, or give one to a crystal that really has none."], "caution": "The crystal's structure or ground state is in some doubt; see the notes after the results.", "structure": {"cell": {"a": 11.962}, "sites": [["Fr", "8c", 0.25, 0.25, 0.25], ["K", "4a", 0, 0, 0], ["Pu", "4b", 0.5, 0.5, 0.5], ["Br", "24e", 0.2607, 0, 0]], "relaxed_in": "r²SCAN+U (U = 1 eV on Pu)", "starting_structure": "a guess, made by putting other elements into another crystal's structure, with its cell estimated from like compounds, by learned potentials and a fit to DFT's volumes"}, "values": {"mean_charges_e": {"Fr": 0.9, "K": 0.83, "Pu": 1.94, "Br": -0.76}, "mean_basin_volumes_Å3": {"Fr": 50.9, "K": 20.1, "Pu": 21.0, "Br": 46.1}}, "ground_state": {"method": "r²SCAN+U", "program": "our DFT code", "energy_above_hull_meV_per_atom": 0, "magnetic_order": "ferromagnetic", "kind_of_order_is_decided_in_this_method": false}, "notes_on_the_results": {"notes": ["The basins leave out 2% of the cell, where the density is under 0.001 electrons per bohr³.", "The remaining notes are on the crystal's structure and ground state.", "The ground state's moments on plutonium are the spins alone, without the orbital moments that spin–orbit coupling brings. The real moments on plutonium, and their order, may be quite different, or they may vanish.", "The magnetic order is undecided, since the lowest states are too close to rank with confidence. The spins lie 8.4 Å or more apart and hardly couple, so they would be paramagnetic at all but the lowest temperatures.", "An order of the f orbitals strains the crystal by up to 0.2%, which is averaged out in the structure that is given."]}, "run_times": {"this_property": ["Our DFT code, r²SCAN+U single point with Bader charges (10 atoms, 128 k-points, spin-polarised): 81 s on 4 vCPUs (Intel Xeon)."]}}